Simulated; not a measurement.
{"formula": "SnRuSbO6", "space_group": "P4_2nm", "property": "lattice thermal conductivity", "of": {"temperature_K": 600}, "method": {"name": "the phonons' Boltzmann equation with three-phonon, four-phonon and isotope scattering but none by spins, and wave-like tunnelling between branches, on forces from r²SCAN", "program": "The DFT code, phono3py 4.13 and FourPhonon 1.3, with our own scripts for the force constants", "known_error": "In our test of r²SCAN near 300 K on 44 crystals that are bonded in three dimensions, it lay typically 13% above single crystals' measured values and 50% above polycrystals', and one in ten was off by a factor of 2. None of those was a metal or a magnet, or held hydrogen."}, "notes": ["The conductivity is a mean over directions, for the perfect lattice as it is at 0 K, whether or not that survives to this temperature.", "The force constants were fitted to the forces in 40 randomly displaced supercells, with Born charges found by perturbation theory with PBEsol+U, on the crystal as relaxed in that, with a U of 3.5 eV on Ru.", "The strongest bonds set the cubic forces' share, which says little of a loosely held atom.", "The carriers' medians are weighted by the heat that each mode carries, and that of the free path needn't be the product of the other two. These medians follow whichever modes still carry the heat, so more scattering can raise them.", "Branches are counted from the lowest at each wavevector.", "The phonons' mesh has 405 wavevectors, and a listed mode's share of the heat is that of all its equivalent wavevectors together. The modes nearest Γ also stand for the longer waves that the mesh misses, so their shares, and those of the lowest frequencies, depend on the mesh.", "Tunnelling between branches is in the conductivity, and is left out of the shares of the heat and of the medians.", "The crystal is taken as perfectly ordered, and any mixing of its elements on one kind of site, as in a solid solution, would usually lower the conductivity, and greatly if their masses differ widely.", "The heat capacity and the diffusivity too are the vibrations' alone.", "Wavevectors q are in the reciprocal axes of the conventional cell.", "The values leave out spin–orbit coupling.", "The remaining notes are on the crystal's structure and ground state.", "The magnetic orders were compared without spin–orbit coupling, which is strong on Ru, and can change which is lowest.", "r²SCAN can choose the wrong magnetic order, or give one to a crystal that really has none."], "caution": "The crystal's structure or ground state is in some doubt; see the notes after the results.", "values": {"conductivity_W_per_m_K": 14, "conductivity_by_axis_W_per_m_K": {"a": 13, "b": 13, "c": 17}, "isotopically_pure_conductivity_W_per_m_K": 14, "conductivity_in_100_nm_grains_W_per_m_K": 9.4, "conductivity_by_axis_within_one_100_nm_grain_W_per_m_K": {"a": 8.9, "b": 8.9, "c": 10}, "frequency_below_which_heat_is_carried_in_100_nm_grains_cm-1": {"50%": 110, "90%": 243}, "percent_of_heat_by_the_lowest_three_branches_in_100_nm_grains": 55, "lattice_thermal_diffusivity_mm2_per_s": 4.3, "isochoric_heat_capacity_MJ_per_m3_K": 3.28, "heat_carriers": {"median_free_path_nm": 41, "median_speed_km_per_s": 3.6, "median_lifetime_ps": 9.7, "percent_of_heat_capacity_that_carries_half_the_heat": 1.3}, "frequency_below_which_heat_is_carried_cm-1": {"50%": 93, "90%": 212}, "percent_of_heat_by_frequency_cm-1": {"0 to 50": 17, "50 to 100": 39, "100 to 150": 25, "150 to 200": 8, "200 to 250": 6, "250 to 300": 3, "over 300": 3}, "percent_of_heat_by_branch": {"1": 28, "2": 18, "3": 20, "4": 6, "5": 8, "6": 2, "7 to 54": 18}, "modes_that_carry_the_most_heat": [{"branch": 3, "at": "q = (1/9, 0, 1/5)", "equivalent_wavevectors": 8, "frequency_cm-1": 75, "speed_km_per_s": 7.2, "lifetime_ps": 18, "percent_of_heat": 4.5}, {"branch": 3, "at": "q = (0, 0, 1/5)", "equivalent_wavevectors": 2, "frequency_cm-1": 57, "speed_km_per_s": 8.1, "lifetime_ps": 53, "percent_of_heat": 4.1}, {"branch": 3, "at": "q = (1/9, 0, 0)", "equivalent_wavevectors": 4, "frequency_cm-1": 50, "speed_km_per_s": 6.2, "lifetime_ps": 28, "percent_of_heat": 3.0}, {"branch": 1, "at": "q = (1/9, 0, 1/5)", "equivalent_wavevectors": 8, "frequency_cm-1": 40, "speed_km_per_s": 3.7, "lifetime_ps": 44, "percent_of_heat": 2.7}, {"branch": 1, "at": "q = (1/9, 0, 0)", "equivalent_wavevectors": 4, "frequency_cm-1": 29, "speed_km_per_s": 3.6, "lifetime_ps": 66, "percent_of_heat": 2.5}, {"branch": 5, "at": "q = (1/9, 0, 2/5)", "equivalent_wavevectors": 8, "frequency_cm-1": 122, "speed_km_per_s": 7.3, "lifetime_ps": 11, "percent_of_heat": 2.2}, {"branch": 1, "at": "q = (2/9, 1/9, 1/5)", "equivalent_wavevectors": 16, "frequency_cm-1": 60, "speed_km_per_s": 4.2, "lifetime_ps": 15, "percent_of_heat": 1.9}, {"branch": 2, "at": "q = (1/9, 1/9, 1/5)", "equivalent_wavevectors": 8, "frequency_cm-1": 58, "speed_km_per_s": 4.5, "lifetime_ps": 20, "percent_of_heat": 1.7}], "heat_capacity_weighted_anharmonic_linewidth_percent_of_frequency": 1.7, "cubic_forces_at_classical_thermal_displacements_percent_of_harmonic": 19, "four_phonon_percent_of_heat_carrying_phonons_scattering": 7, "tunnelling_percent_of_conductivity": 4}, "structure": {"cell": {"a": 4.674, "c": 9.517}, "sites": [["Sn", "2a", 0, 0, 0], ["Ru", "2a", 0, 0, 0.3327], ["Sb", "2a", 0, 0, 0.6664], ["O", "4c", 0.1898, 0.1898, 0.5029], ["O", "4c", 0.1976, 0.1976, 0.1663], ["O", "4c", 0.1947, 0.1947, 0.8294]], "relaxed_in": "r²SCAN", "starting_structure": "a calculated one from the Alexandria database"}, "ground_state": {"method": "r²SCAN", "program": "dft", "energy_above_hull_meV_per_atom": 19, "magnetic_order": "antiferromagnetic", "kind_of_order_is_decided_in_this_method": false}, "notes_on_the_results": {"notes": ["The forces are those of the antiferromagnetic state that was calculated, at 0 K. Its spins then have less symmetry than the crystal, so the fit averages the force constants over their domains, and misses the harmonic forces by 1.7%. Heat that the spins carry is left out, and so is their scattering of phonons. That scattering would lower the lattice's part, above all where the spins are disordered. In our test at 300 K, MnF₂, MnO and MnTe, and NiO and Fe₂O₃ with a U, came out at 0.7 to 1.4 times their measured conductivities, but Cr₂O₃ at 3.4 times.", "The conductivity would be 8% higher without four-phonon scattering, and unchanged in the relaxation-time approximation.", "Our own correction for the longest sound waves, which phono3py's mesh samples poorly, gives 11% of the conductivity.", "The grains' walls are taken to scatter every phonon. The conductivity in grains includes 0.63 W/(m K) of tunnelling, which was calculated again with the walls' scattering added to the modes' widths. The values by axis within one grain include tunnelling.", "Tunnelling isn't calculated again for the mean values without four-phonon scattering and with one isotope of each element, but is held at 0.62 W/(m K).", "By the fitted force constants, the lowest optical mode at Γ is 107 cm⁻¹, moving the atoms mostly perpendicular to c, with 52% of its kinetic energy on Sn and 39% on Sb; and the lowest mode of the waves that double the cell, at Z, is 63 cm⁻¹, moving the atoms mostly perpendicular to c, with 31% of its kinetic energy on Sn, 30% on Sb, 20% on O and 19% on Ru. A mode can be low because its atoms are heavy, so these shares needn't show which atom is held most loosely.", "A separate calculation of its harmonic spectrum, by frozen waves, found no imaginary mode at its own wavevectors.", "The remaining notes are on the crystal's structure and ground state.", "The magnetic order is undecided, since the lowest states are too close to rank with confidence.", "The gap depends on the order: in r²SCAN and on the same k-points, another state, with a net moment of 1.0 μB per formula unit, has a gap that is 0.15 eV narrower.", "The ground state's band edges weren't searched for again with spin–orbit coupling, so its gap with that may be too wide.", "Without a U, the gap in r²SCAN of a compound with moments on an open d shell can be several times too narrow."]}, "run_times": {"this_property": ["Drawing of randomly displaced supercells: 3 s on 4 vCPUs (AMD EPYC).", "r²SCAN single point, 44 runs (spin-polarised): from 2.1 min (108 atoms, 18 k-points) to 13 min (180 atoms, 32 k-points) on 16 vCPUs (AMD EPYC), summing to 3.6 h.", "PBEsol+U single point, 2 runs (36 atoms, 24 k-points, spin-polarised): 32 to 40 s each on 4 vCPUs (AMD EPYC).", "PBEsol+U single point, 2 runs (36 atoms, spin-polarised): 33 s (90 k-points) and 37 s (96 k-points) on 16 vCPUs (AMD EPYC).", "PBEsol+U search for the lowest filling of the orbitals (36 atoms, 12 k-points, spin-polarised, light settings): 4.7 min on 4 vCPUs (AMD EPYC).", "PBEsol+U relaxation (36 atoms, 54 k-points, spin-polarised, 5 steps): 33 s on 16 vCPUs (AMD EPYC).", "PBEsol+U single point with band energies, 2 runs (36 atoms, 90 k-points, spin-polarised): 34 s (bands at 10 k-points) and 92 s (bands at 87 k-points) on 16 vCPUs (AMD EPYC).", "PBEsol+U DFPT permittivity and Born charges with their ground state (36 atoms, 60 k-points, further k-points of its own for the field's response, spin-polarised): 2.9 min on 16 vCPUs (AMD EPYC).", "phono3py and FourPhonon, phonon Boltzmann transport with three-phonon scattering and randomly sampled four-phonon processes, after a fit of force constants to given forces (18 atoms, 405 three-phonon q-points): 2.8 min on 16 vCPUs (AMD EPYC).", "Together these used 60 vCPU-hours."]}}